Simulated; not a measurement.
{"series": "Permittivity and gap: perovskite SrMO₃ with 1 Si for M in 8 formula units, stress-free", "what_changes": "M", "about": "These values are gathered from the members' own records, and the series may have further members that aren't given here. A pair of members is compared in the methods that have both. The methods disagree on it if two put it in opposite orders, each by more than any stated margin, and it's otherwise too close to tell if one is within that margin. Signs are counted likewise. A percentage is null where the mean size is within the margin. Agreement between methods doesn't show that they're right.", "quantities": [{"quantity": "1000 over the mean static permittivity", "methods_and_checks": [{"for": ["Hf", "Zr"], "about": "DFT in VASP at 0 K, in small ordered cells, from structures that the learned potential PET-MAD proposed. Each functional has its own relaxations. A ferroelectric cell's permittivity is that of one frozen domain. So a dopant or strain that makes it more polar can lower it here, and yet raise it at room temperature, by bringing the Curie point nearer. No such permittivity has a check against measurements. Of the checks against measurements that bear on such cells, r²SCAN+rVV10 passed 2 and missed 1, as the members' records say. It missed the check of changes with doping and alloying. A doped cell is one arrangement in one shape of cell, either of which can decide the sign of a change."}, {"for": ["Ti"], "about": "DFT in VASP at 0 K, in small ordered cells, from structures that the learned potential PET-MAD proposed. Each functional has its own relaxations. A ferroelectric cell's permittivity is that of one frozen domain. So a dopant or strain that makes it more polar can lower it here, and yet raise it at room temperature, by bringing the Curie point nearer. No such permittivity has a check against measurements. Of the checks against measurements that bear on such cells, r²SCAN+rVV10 passed 2 and missed 3, as the members' records say. It missed the check of changes with doping and alloying. A doped cell is one arrangement in one shape of cell, either of which can decide the sign of a change. Undoped SrTiO₃ is slightly ferroelectric here in r²SCAN+rVV10 and PBEsol, but not in the LDA, so a change that undoes this can raise its permittivity. The real crystal isn't polar even when cold, because of its ions' quantum motion, which is left out here."}], "members": [{"member": "Hf", "r²SCAN+rVV10": 29.1, "PBEsol": 25.7, "LDA": 27.6}, {"member": "Ti", "note": "Its own record lists a doubt.", "r²SCAN+rVV10": 3.0, "PBEsol": 1.5, "LDA": 5.0}, {"member": "Zr", "r²SCAN+rVV10": 22.3, "PBEsol": 19.5, "LDA": 22.3}], "agreement": {"margin": 0.4, "all methods": {"on_each_member's_sign": {"agree": 3, "disagree": 0}, "on_each_pair's_order": {"agree": 3, "disagree": 0}}, "PBEsol against r²SCAN+rVV10": {"on_each_member's_sign": {"agree": 3, "disagree": 0}, "on_each_pair's_order": {"agree": 3, "disagree": 0}, "mean_difference": -2.57, "mean_absolute_difference_as_percent_of_the_mean_size": 14.2, "mean_absolute_difference_in_changes_between_members_as_percent_of_their_mean_size": 7.3}, "LDA against r²SCAN+rVV10": {"on_each_member's_sign": {"agree": 3, "disagree": 0}, "on_each_pair's_order": {"agree": 3, "disagree": 0}, "mean_difference": 0.167, "mean_absolute_difference_as_percent_of_the_mean_size": 6.4, "mean_absolute_difference_in_changes_between_members_as_percent_of_their_mean_size": 13.4}}}, {"quantity": "the permittivity between fields of ±1 MV/cm along the most polarisable axis", "methods_and_checks": [{"for": ["Hf", "Zr"], "about": "DFT in VASP at 0 K, in small ordered cells, from structures that the learned potential PET-MAD proposed. Each functional has its own relaxations. For such cells it has no check against measurements. A doped cell is one arrangement in one shape of cell, either of which can decide the sign of a change."}, {"for": ["Ti"], "about": "DFT in VASP at 0 K, in small ordered cells, from structures that the learned potential PET-MAD proposed. Each functional has its own relaxations. Of the checks against measurements that bear on such cells, r²SCAN+rVV10 passed none and missed 1, as the members' records say. A doped cell is one arrangement in one shape of cell, either of which can decide the sign of a change."}], "members": [{"member": "Hf", "r²SCAN+rVV10": 34.2, "PBEsol": 38.7, "LDA": 35.9}, {"member": "Ti", "note": "Its own record lists a doubt.", "r²SCAN+rVV10": 174.0, "PBEsol": 194.0, "LDA": 146.0}, {"member": "Zr", "r²SCAN+rVV10": 44.3, "PBEsol": 49.5, "LDA": 46.2}], "agreement": {"margin": 4.4, "all methods": {"on_each_member's_sign": {"agree": 3, "disagree": 0}, "on_each_pair's_order": {"agree": 3, "disagree": 0}}, "PBEsol against r²SCAN+rVV10": {"on_each_member's_sign": {"agree": 3, "disagree": 0}, "on_each_pair's_order": {"agree": 3, "disagree": 0}, "mean_difference": 9.9, "mean_absolute_difference_as_percent_of_the_mean_size": 11.8, "mean_absolute_difference_in_changes_between_members_as_percent_of_their_mean_size": 11.1}, "LDA against r²SCAN+rVV10": {"on_each_member's_sign": {"agree": 3, "disagree": 0}, "on_each_pair's_order": {"agree": 3, "disagree": 0}, "mean_difference": -8.13, "mean_absolute_difference_as_percent_of_the_mean_size": 12.5, "mean_absolute_difference_in_changes_between_members_as_percent_of_their_mean_size": 21.4}}}, {"quantity": "the gap, in eV", "methods_and_checks": ["DFT in VASP at 0 K, in small ordered cells, from structures that the learned potential PET-MAD proposed. Each functional has its own relaxations, but for the hybrids and any G₀W₀, which are on the r²SCAN+rVV10 structures. Of the checks against measurements that bear on such cells, HSE06 passed 1 and missed none, as the members' records say. A doped cell is one arrangement in one shape of cell, either of which can decide the sign of a change."], "members": [{"member": "Hf", "r²SCAN+rVV10": 4.58, "PBEsol": 4.01, "LDA": 4.01, "HSE06": 5.66, "dielectric-dependent hybrid": 6.2}, {"member": "Ti", "note": "Its own record lists a doubt.", "r²SCAN+rVV10": 2.25, "PBEsol": 1.89, "LDA": 1.91, "HSE06": 3.36, "dielectric-dependent hybrid": 3.33}, {"member": "Zr", "r²SCAN+rVV10": 4.07, "PBEsol": 3.55, "LDA": 3.59, "HSE06": 5.13, "dielectric-dependent hybrid": 5.57}], "agreement": {"margin": 0.02, "all methods": {"on_each_member's_sign": {"agree": 3, "disagree": 0}, "on_each_pair's_order": {"agree": 3, "disagree": 0}}, "PBEsol against r²SCAN+rVV10": {"on_each_member's_sign": {"agree": 3, "disagree": 0}, "on_each_pair's_order": {"agree": 3, "disagree": 0}, "mean_difference": -0.483, "mean_absolute_difference_as_percent_of_the_mean_size": 13.3, "mean_absolute_difference_in_changes_between_members_as_percent_of_their_mean_size": 9.0}, "LDA against r²SCAN+rVV10": {"on_each_member's_sign": {"agree": 3, "disagree": 0}, "on_each_pair's_order": {"agree": 3, "disagree": 0}, "mean_difference": -0.463, "mean_absolute_difference_as_percent_of_the_mean_size": 12.8, "mean_absolute_difference_in_changes_between_members_as_percent_of_their_mean_size": 9.9}, "HSE06 against r²SCAN+rVV10": {"on_each_member's_sign": {"agree": 3, "disagree": 0}, "on_each_pair's_order": {"agree": 3, "disagree": 0}, "mean_difference": 1.08, "mean_absolute_difference_as_percent_of_the_mean_size": 29.8, "mean_absolute_difference_in_changes_between_members_as_percent_of_their_mean_size": 2.1}, "dielectric-dependent hybrid against r²SCAN+rVV10": {"on_each_member's_sign": {"agree": 3, "disagree": 0}, "on_each_pair's_order": {"agree": 3, "disagree": 0}, "mean_difference": 1.4, "mean_absolute_difference_as_percent_of_the_mean_size": 38.5, "mean_absolute_difference_in_changes_between_members_as_percent_of_their_mean_size": 23.2}}}]}